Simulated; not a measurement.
{"title": "A matched pair for the selective deposition of HfO₂: HfI₄, with pyridine as the inhibitor, on W(110) and on SiO₂", "precursor": "HfI₄ [hafnium tetraiodide]", "inhibitor": "pyridine", "co-reactant": "H₂O [water]", "series": ["Selective deposition: each precursor, after pyridine, on two surfaces. The first is bare W(110), and the second is amorphous SiO₂ with 4.1 OH per nm²", "Selective deposition: HfI₄ [hafnium tetraiodide], after each inhibitor, on two surfaces. The first is bare W(110), and the second is amorphous SiO₂ with 4.1 OH per nm²"], "method": "Plane-wave PAW DFT, on periodic slabs. Learned potentials quenched any glass and proposed the poses and paths, and r²SCAN+rVV10 refined the lowest, so it gives the structures, bond lengths and charges. The other functionals' energies are single points on those structures, with hybrids only where the slab has a gap. A lower pose or path may exist, and only a few sorts of first reaction were searched. On a layer those were up to three sorts at what is left of the surface, and one attack on the inhibitor.", "known_errors": "Such calculations failed our test of whether they predict a measured selectivity. A kinetic rule, which we fixed beforehand, turned their energies into a call of growth on one surface, on the other, or with no selectivity. It was right for 22 of 50 published cases (44%), where always saying “no selectivity” is right for 25. Of the 25 selective cases it got 6 and had 3 backwards, and it called 9 of the other 25 selective. Where all the functionals agreed it was right for 19 of 38. On 24 further cases it got 11, as does that same guess. This tests the slabs, the energies and that rule together, and says nothing of any one energy's accuracy. The simpler comparisons of rates that are given here weren't tested themselves, and neither they nor the methods' agreement should be read as a forecast of whether or where a film grows. Each surface is one small, ideal patch, which is taken to stay as it is. A rate is that of the most reactive site that was found, however scarce, so a face with few such sites can seem as reactive as one with many. Steps, grain boundaries, dirt, later reactions, the precursor's decomposition in the gas and the growth of nuclei are left out, so a ratio of first steps' rates isn't a film's selectivity. This method's transition states missed our check against measurements: r²SCAN+rVV10 put 18 of 19, mostly of small molecules on silicon and metals, lower against the gas than experiments do, and was off by 0.38 eV on average (76% of their mean size, or 3.7 decades in a rate at 250 °C), and rev-vdW-DF2 by 0.30 eV (59%). A second check judged r²SCAN+rVV10's mean errors by pass marks that we fixed beforehand. Its measurements are mostly of small molecules, and its desorptions mostly of weakly bound ones, near 200 K. The 55 free-energy barriers to desorption from metals were 22% off, mostly too high, which passes, but is no better than guessing one value for all (rev-vdW-DF2 was 30% off, mostly too low, and misses). Without Au and Ag r²SCAN+rVV10's error is 32%, which would miss. The 31 on bare oxides and graphite were 18% off, which passes (rev-vdW-DF2 was 29% off, and misses). The 20 prefactors of desorption were 1.5 decades off, mostly too high, which only just passes, but is no better than guessing one value for all. The 16 free-energy barriers to a first reaction on metals were 26% off, mostly too low, which misses (rev-vdW-DF2 was 26% off, mostly too low, and misses). The 14 free-energy barriers to a layer's decomposition on metals were 51% off, mostly too high, which misses, and is no better than guessing one value for all (rev-vdW-DF2 was 50% off, and misses). The worst was four times too high, in a perfect layer that left its fragments no free site, and 3 more layers gave no value. The 10 chances that a precursor reacts at a collision were 4.2 decades off, too high in 8, which misses, and is no better than guessing one value for all (rev-vdW-DF2 was 4.0 decades off, too high in 8, and misses). About half of those references are our estimates from the dose that saturates a face, whereas the calculation is for its best site. The 12 chances that H₂ or CH₄ reacts at a collision with a metal were 1.6 decades off, too high in 12, which passes (rev-vdW-DF2 was 1.0 decades off, too high in 10, and passes). The 43 full layers' densities were 27% off, which misses. On metals the outcome was right for 42 of 43 molecules that react on heating, and 18 of 27 that leave whole, which misses. Another 5 of its slowest cases hadn't ended. No rate was checked for a precursor of Mo, Ru or Hf, on a native oxide, or for any precursor on a layer. The SiO₂ slab isn't in its lowest form. The values here count from the slab as it was prepared, unless they say otherwise.", "definitions": "Energies are electronic ones, in eV, with no zero-point term. A binding energy, a top and a reaction energy count from the surface and the molecule apart, and are negative where they lie lower. A reaction's top is its highest saddle, or what stands in for one, and its products may lie higher still. Its barrier is that top above the whole molecule's bound state, as it's given. No barrier was searched between that state and the gas or a path's start, so the desorption barrier is taken as the binding's size. A reaction's values are those of the site where its path was followed, and its product may lie lower at another. A table of the fastest reaction's rates takes each method's own fastest at each temperature. But on a layer each reaction's way in from the gas was followed too, and gives the top where it's the harder step. A layer's loss counts from the intact layer, with any co-reactant apart. It's that of one of the better-held molecules, so a weaker one may go sooner, and the last ones later. A method that has no value for it is given r²SCAN+rVV10's in the fates. Those and the uptakes are a freshly dosed layer's, before any co-reactant. A star marks what is bound to the surface, and ·H a molecule or ligand that has taken up a hydrogen.", "rates": {"about": "Rates are by transition-state theory, from each named method's energies on r²SCAN+rVV10's structures, with a value for each temperature. The spread is the range of the methods' logarithms. rev-vdW-DF2 and optB88-vdW are close kin, so their agreement shows little. Gases are ideal, with their translation, rigid rotation, symmetry number and spin. Calculated vibrations are r²SCAN+rVV10's harmonic ones, of the whole molecule and of the surface's light atoms that it engages. A small imaginary one counts as real, and any under 50 cm⁻¹ is raised to that. Vibrations from the clean face are r²SCAN+rVV10's harmonic ones for the same sort of state without the inhibitor, so they leave out any entropy that crowding takes. Estimated vibrations come from a rule of ours, which turns a gas's rigid motions into soft vibrations and is fitted to calculated ones, so their prefactors are only typical ones. On 919 calculated states, most of them outside that fit, it misses the free energy's thermal part by 12% on average (about 13-fold in a rate at 280 °C), and by far more with bulky ligands, so it's shifted to match a like calculated state where there is one. Every site is taken to cover 0.2 nm², to match the calculated one, to ignore its neighbours and to trap each molecule that strikes it while it's empty. Desorption follows from that by detailed balance. “At once” marks a constant over kT/h, about 10¹³ s⁻¹, where this theory fails and no spread is given. A reaction's rate is how fast an unreacted site is converted for good, if that were its only reaction. A product can fall back until its by-product leaves, or until a further step uses it up, which is assumed to take a second. Only the time that a site spends unreacted is counted, unless a reaction's note says otherwise, so a rate can exceed that step's. A layer's group that leaves as a molecule counts as lost only once it's in the gas. An H atom that splits off an arriving molecule on a metal is assumed not to return. The rate includes the wait for a molecule, so it can't exceed the collisions, and methods that all reach that limit may still differ on the barrier. Tunnelling, other conformers and a weakly bound molecule's free gliding are left out, so the spread isn't the whole error. These are single steps on an ideal face, and not rates of growth.", "celsius": [150, 250, 350], "pressures_Pa": {"precursor": 10, "inhibitor": 100, "co-reactant": 100}}, "surfaces": {"W(110)": {"is": "bare W(110)", "work_function_eV": {"r²SCAN+rVV10": 4.99}}, "SiO₂": {"is": "amorphous SiO₂ with 4.1 OH per nm²", "note": "This is one patch of 1.5 nm² of one glass, whose sites differ from each other and from other patches'. It has strained small rings, and hollows about 5 Å deep.", "its_form_here": "These are the values of another form of the surface, 0.02 eV below the prepared one in r²SCAN+rVV10, to which it relaxed once a molecule was taken off.", "slab's_band_edges_from_the_vacuum_eV": {"r²SCAN+rVV10": {"highest_filled": -7.92, "lowest_empty": -1.74}, "HSE06-D3(BJ)": {"highest_filled": -8.86, "lowest_empty": -1.55}}}}, "precursor_on_the_clean_surfaces": {"W(110)": {"cell": "1.13 nm², 64 atoms before the gas, 3×3 k-points and 510 eV", "whole_molecule": {"held_by": "4 bonds between its Hf and the face's W and 8 bonds between its I and the face's W", "shortest_distances_Å": {"its Hf to the face's W": 2.75, "its I to the face's W": 2.88}, "its_most_stretched_bond": "Hf–I, by 20%", "bader_charge_of_the_bound_molecule_e": -0.61, "binding_energy_eV": {"r²SCAN+rVV10": -5.53, "rev-vdW-DF2": -4.93, "optB88-vdW": -4.64, "spread": "0.89 eV (16%)"}, "vibrations": "calculated", "desorption": {"log10_prefactor_per_second_at_250_C": 18.0, "log10_rate_constant_per_second": {"r²SCAN+rVV10": [-46.6, -34.3, -25.9], "rev-vdW-DF2": [-39.4, -28.4, -21.0], "optB88-vdW": [-36.0, -25.7, -18.7], "spread": [10.6, 8.6, 7.2]}}}, "fastest_reaction_by_r²SCAN+rVV10_at_250_C": {"equation": "HfI₄ → HfI₃* + I*", "doubts": ["Some of these results are doubtful; see the notes after them."], "sort": "scission of its Hf–I bond", "lengths_at_its_top_Å": {"Hf–I, parting": 4.06}, "bader_charge_of_the_gas's_atoms_at_its_end_e": -0.66, "reaction_energy_eV": {"r²SCAN+rVV10": -5.5, "rev-vdW-DF2": -4.94, "optB88-vdW": -4.68, "spread": "0.82 eV (15%)"}, "vibrations": "calculated", "log10_prefactor_per_second_at_250_C": 12.3, "notes_on_the_results": {"doubts": ["By r²SCAN+rVV10 at 250 °C its product mostly falls back, so its rate rests on the assumed further step, and would be higher if that is quicker, as when its parts move apart on the metal or one of them desorbs."]}}}, "SiO₂": {"cell": "1.45 nm², 101 atoms before the gas, 1×1 k-points and 540 eV", "whole_molecule": {"held_by": "2 bonds between its Hf and the face's O and 1 hydrogen bond between its I and the face's H", "shortest_distances_Å": {"its Hf to the face's O": 2.27, "its I to the face's H": 2.64}, "its_most_stretched_bond": "Hf–I, by 6%", "bader_charge_of_the_bound_molecule_e": -0.02, "binding_energy_eV": {"r²SCAN+rVV10": -1.35, "rev-vdW-DF2": -1.09, "optB88-vdW": -1.35, "HSE06-D3(BJ)": -1.64, "ωB97M-V": -1.52, "spread": "0.55 eV (41%)"}, "vibrations": "calculated", "desorption": {"log10_prefactor_per_second_at_250_C": 18.6, "log10_rate_constant_per_second": {"r²SCAN+rVV10": [3.4, 6.3, 8.3], "rev-vdW-DF2": [6.5, 8.8, 10.4], "optB88-vdW": [3.4, 6.3, 8.3], "HSE06-D3(BJ)": [0.0, 3.5, 5.9], "ωB97M-V": [1.4, 4.7, 6.9], "spread": [6.5, 5.3, 4.5]}}}, "fastest_reaction_by_r²SCAN+rVV10_at_250_C": {"equation": "O–H* + HfI₄ → O–HfI₃* + HI", "sort": "exchange of its I with the face's O–H", "lengths_at_its_top_Å": {"O–H, parting": 1.35, "H–I, forming": 1.8, "Hf–O, forming": 2.02}, "reaction_energy_with_the_by_product_in_the_gas_eV": {"r²SCAN+rVV10": -0.58, "rev-vdW-DF2": -0.41, "optB88-vdW": -0.64, "HSE06-D3(BJ)": -0.67, "ωB97M-V": -0.8, "spread": "0.39 eV (67%)"}, "the_same_with_the_product_settled_to_a_lower_form_which_the_rates_do_not_use_eV": {"r²SCAN+rVV10": -0.7, "rev-vdW-DF2": -0.58, "optB88-vdW": -0.75, "HSE06-D3(BJ)": -0.79, "ωB97M-V": -0.87, "spread": "0.29 eV (41%)"}, "desorption_barrier_of_the_by_product_eV": {"r²SCAN+rVV10": 0.32, "rev-vdW-DF2": 0.29, "optB88-vdW": 0.37, "HSE06-D3(BJ)": 0.41, "ωB97M-V": 0.3, "spread": "0.12 eV (38%)"}, "vibrations": "calculated", "log10_prefactor_per_second_at_250_C": 13.8}}}, "inhibitor_on_the_clean_surfaces": {"W(110)": {"cell": "1.13 nm², 64 atoms before the gas, 3×3 k-points and 510 eV", "whole_molecule": {"held_by": "1 bond between its N and the face's W and 9 bonds between its C and the face's W", "shortest_distances_Å": {"its N to the face's W": 2.08, "its C to the face's W": 2.19}, "its_most_stretched_bond": "N–C, by 6%", "bader_charge_of_the_bound_molecule_e": -1.25, "binding_energy_eV": {"r²SCAN+rVV10": -3.34, "rev-vdW-DF2": -2.88, "optB88-vdW": -2.62, "spread": "0.72 eV (22%)"}, "vibrations": "calculated", "desorption": {"log10_prefactor_per_second_at_250_C": 18.5, "log10_rate_constant_per_second": {"r²SCAN+rVV10": [-21.6, -13.9, -8.7], "rev-vdW-DF2": [-16.1, -9.5, -5.0], "optB88-vdW": [-12.9, -6.9, -2.9], "spread": [8.7, 7.0, 5.8]}}}, "fastest_reaction_by_r²SCAN+rVV10_at_250_C": {"equation": "pyridine → C₅H₄N* + H*, by C–H scission", "doubts": ["Some of these results are doubtful; see the notes after them."], "sort": "scission of one of its C–H bonds", "lengths_at_its_top_Å": {"C–H, parting": 1.65}, "bader_charge_of_the_gas's_atoms_at_its_end_e": -1.91, "reaction_energy_eV": {"r²SCAN+rVV10": -3.61, "rev-vdW-DF2": -3.11, "optB88-vdW": -2.83, "spread": "0.78 eV (22%)"}, "vibrations": "calculated", "log10_prefactor_per_second_at_250_C": 13.5, "notes_on_the_results": {"doubts": ["By r²SCAN+rVV10 at 250 °C its H could return within a second, so its rate holds only if that H is carried off."]}}}, "SiO₂": {"cell": "1.45 nm², 101 atoms before the gas, 1×1 k-points and 540 eV", "whole_molecule": {"held_by": "1 hydrogen bond between its N and the face's H", "shortest_distances_Å": {"its N to the face's H": 1.55}, "bader_charge_of_the_bound_molecule_e": 0.1, "binding_energy_eV": {"r²SCAN+rVV10": -1.17, "rev-vdW-DF2": -1.15, "optB88-vdW": -1.32, "HSE06-D3(BJ)": -1.28, "ωB97M-V": -1.12, "spread": "0.20 eV (17%)"}, "vibrations": "calculated", "desorption": {"log10_prefactor_per_second_at_250_C": 16.7, "log10_rate_constant_per_second": {"r²SCAN+rVV10": [3.8, 6.3, 7.9], "rev-vdW-DF2": [4.1, 6.5, 8.1], "optB88-vdW": [2.1, 4.9, 6.8], "HSE06-D3(BJ)": [2.5, 5.3, 7.1], "ωB97M-V": [4.4, 6.7, 8.3], "spread": [2.3, 1.8, 1.5]}}}, "reactions": "None was found, of the sorts that are searched."}}, "inhibitor_layers": {"W(110)": {"form": "a layer of C₅H₄N from pyridine, held by N–W and C–W bonds (pyridine → C₅H₄N* + ½ H₂)", "molecules_in_the_cell": 7, "molecules_per_nm2": 4.7, "height_Å": 5.1, "bonds_to_the_face": {"N–W": {"for_each_molecule": 1.6, "mean_Å": 2.21}, "C–W": {"for_each_molecule": 2.1, "mean_Å": 2.31}}, "share_of_the_face_hidden_from_above": 0.95, "widest_opening_from_above_Å": 1.1, "widest_opening_with_one_missing_Å": 2.1, "energy_of_adding_the_first_eV": {"r²SCAN+rVV10": -2.52, "rev-vdW-DF2": -2.24, "optB88-vdW": -2.05, "spread": "0.47 eV (19%)"}, "loss_by_H₂O": {"equation": "C₅H₄N* + H₂O → pyridine + OH*", "doubts": ["Some of these results are doubtful; see the notes after them."], "reaction_energy_with_the_by_product_in_the_gas_eV": {"r²SCAN+rVV10": 0.37, "rev-vdW-DF2": 0.43, "optB88-vdW": 0.53, "spread": "0.16 eV (43%)"}, "vibrations": "calculated", "notes_on_the_results": {"doubts": ["Its path passes through a minimum at -1.53 eV in r²SCAN+rVV10, and its rate includes the wait there, with another state's vibrations standing in for that minimum's.", "The layer is crowded, in that its weakest molecule gains 1.6 eV less than a lone one in r²SCAN+rVV10. Any one molecule's loss can relieve that, so a fast loss may only thin the layer."]}}}, "SiO₂": {"form": "a layer of whole pyridine molecules (pyridine → pyridine*)", "doubts": ["Some of these results are doubtful; see the notes after them."], "molecules_in_the_cell": 3, "molecules_per_nm2": 2.1, "height_Å": 2.8, "hydrogen_bonds": {"the face's O–H to its N": {"for_each_molecule": 1.0, "mean_Å": 1.63}}, "share_of_the_face_hidden_from_above": 0.55, "widest_opening_from_above_Å": 5.6, "widest_opening_with_one_missing_Å": 5.7, "face's_protons_left_in_the_cell": {"O–H": 6}, "energy_of_adding_the_first_eV": {"r²SCAN+rVV10": -1.17, "rev-vdW-DF2": -1.15, "optB88-vdW": -1.32, "HSE06-D3(BJ)": -1.28, "ωB97M-V": -1.12, "spread": "0.20 eV (17%)"}, "notes_on_the_results": {"doubts": ["By r²SCAN+rVV10 this form wouldn't be taken up in 100 s at 100 Pa and then stay for a second, between 100 and 300 °C, so the layer may not form.", "The layer that we call full hides 55% of the face, not counting the face's own groups, and has an opening 5.6 Å wide. One more molecule can be added, and only our criterion on its energy stops the layer there."]}}}, "precursor_on_a_full_layer": {"W(110)": {"cell": "1.48 nm², with 154 atoms in the slab and its layer, 2×2 k-points and a cutoff of 510 eV", "whole_molecule": {"held_by": "no bond or hydrogen bond, going by distances", "shortest_distances_Å": {"its I to an inhibitor's H": 3.13}, "height_of_its_Hf_above_the_undisturbed_layer's_highest_heavy_atom_Å": 3.9, "bader_charge_of_the_bound_molecule_e": -0.12, "binding_energy_eV": {"r²SCAN+rVV10": -0.49, "rev-vdW-DF2": -0.43, "optB88-vdW": -0.62, "spread": "0.19 eV (39%)"}, "vibrations": "estimated", "desorption": {"log10_rate_constant_per_second": {"r²SCAN+rVV10": ["at once", "at once", "at once"], "rev-vdW-DF2": ["at once", "at once", "at once"], "optB88-vdW": [11.8, 12.9, "at once"]}}}}, "SiO₂": "It wasn't calculated, since this layer isn't shown to stay at any of these temperatures, by any of the methods."}, "precursor_on_a_layer_with_one_molecule_missing": {"W(110)": {"cell": "1.48 nm², with 144 atoms in the slab and its layer, 2×2 k-points and a cutoff of 510 eV", "doubts": ["Some of these results are doubtful; see the notes after them."], "whole_molecule": {"held_by": "bonding of its Hf to an inhibitor's C", "shortest_distances_Å": {"its Hf to an inhibitor's C": 2.24}, "height_of_its_Hf_above_the_undisturbed_layer's_highest_heavy_atom_Å": 0.7, "bader_charge_of_the_bound_molecule_e": -0.29, "binding_energy_eV": {"r²SCAN+rVV10": -1.29, "rev-vdW-DF2": -1.02, "optB88-vdW": -1.33, "spread": "0.31 eV (24%)"}, "vibrations": "estimated", "desorption": {"log10_prefactor_per_second_at_250_C": 18.8, "log10_rate_constant_per_second": {"r²SCAN+rVV10": [4.2, 7.0, 8.9], "rev-vdW-DF2": [7.4, 9.6, 11.1], "optB88-vdW": [3.7, 6.6, 8.6], "spread": [3.7, 3.0, 2.5]}}}, "notes_on_the_results": {"doubts": ["The whole precursor binds more strongly once it has entered between the inhibitors, which is listed as a reaction.", "The search took the layer to a lower form. Relaxed alone in r²SCAN+rVV10, it lies 0.38 eV lower for the bound precursor, and that energy counts from it. No barrier to the layer's change was calculated."]}}, "SiO₂": "It wasn't calculated, since this layer isn't shown to stay at any of these temperatures, by any of the methods."}, "comparison": {"about": "These are calculated steps on ideal slabs, and no forecast of whether or where a film grows, even where the methods agree. A rule that we built on such steps called 22 of 50 published cases of selective deposition rightly (44%), where always saying “no selectivity” gets 25. What follows comes from the same states as the rates above. The precursor's uptake is how often an empty site gains it for at least a second. Where the bound molecule stays that long, every collision is assumed to count, less any that a calculated saddle before that state turns back. Otherwise it's the collisions times the chance of its likeliest reaction that leaves its central atom there. It has a range where a product can fall back or carry that atom off, or where the whole molecule, if it ignored its neighbours, would fill most sites but leaves within a second, as the further step that uses that state up takes a second or no time. Where r²SCAN+rVV10 has a by-product leave within that second, its calculated exit is the further step, and gives no range. By our own criterion the inhibitor stays where a lone molecule takes the layer's form within 100 s at 100 Pa, and then can't return to the gas within a second. A form that loses an H to a metal, or an acidic one to a bare metallic nitride's N or a metal's adsorbed O (whose hop to the metal is assumed), stays instead unless it's over 0.2 eV uphill in free energy, with that H adsorbed or gone as H₂ at 0.1 Pa, and always where we lack the H's energy. The layer is then taken to be complete, unless heat removes one of its molecules, or takes one over the top of a scission on a metal (other than a β hydrogen's), within a second, which may only thin it, and the precursor then has no rate. Nor has it where a form that wouldn't last crosses such a top, or loses one of two fragments other than H, sooner than it returns to the gas. Otherwise, where no form stays the surface is taken to be clean, though a few molecules may still break there, and where only another form does, whose layer wasn't calculated, the precursor has no rate. A layer is full by our own cut-off on what a further molecule gains, and a missing molecule's site is as it was before the inhibitor came. Further bonds, cross-links and reactions of a molecule's leftover ligands are left out, and only a few sorts of loss were searched. A form that has given off a by-product is assumed not to return, though on a hydroxylated oxide it might, by taking a neighbouring OH's proton.", "the_inhibitor's_fate": {"W(110)": {"note": "These leave out its decomposition, which has no calculated rate.", "r²SCAN+rVV10": ["stays unless it decomposes", "stays unless it decomposes", "stays unless it decomposes"], "rev-vdW-DF2": ["stays unless it decomposes", "stays unless it decomposes", "stays unless it decomposes"], "optB88-vdW": ["stays unless it decomposes", "stays unless it decomposes", "stays unless it decomposes"]}, "SiO₂": {"r²SCAN+rVV10": ["doesn't stay", "doesn't stay", "doesn't stay"], "rev-vdW-DF2": ["doesn't stay", "doesn't stay", "doesn't stay"], "optB88-vdW": ["doesn't stay", "doesn't stay", "doesn't stay"], "HSE06-D3(BJ)": ["doesn't stay", "doesn't stay", "doesn't stay"], "ωB97M-V": ["doesn't stay", "doesn't stay", "doesn't stay"]}}, "log10_of_the_precursor's_uptake_on_W(110)_over_that_on_SiO₂": {"without the inhibitor": {"r²SCAN+rVV10": [0.0, 0.0, 0.0], "rev-vdW-DF2": [0.0, 0.0, 0.2], "optB88-vdW": [0.0, 0.0, 0.0], "spread": [0.0, 0.0, 0.2]}}, "at_250_C": {"the inhibitor": "By r²SCAN+rVV10, on W(110) the inhibitor stays unless it decomposes, and on SiO₂ it doesn't stay. On W(110) H₂O removes a better-held molecule of the layer in about 10^1 s (C₅H₄N* + H₂O → pyridine + OH*, +0.4 eV), which may only thin it, as it's crowded. What that leaves can differ from the calculated gap. On W(110) no rate is given for the layer's loss by heat.", "without the inhibitor": "By r²SCAN+rVV10, on W(110) the precursor binds by 5.5 eV and stays, and is assumed to be taken up at every collision, which is an upper limit, as any barrier on its way in is left out. On SiO₂ the precursor is taken up by reacting (O–H* + HfI₄ → O–HfI₃* + HI), at about 10^4 s⁻¹. Its calculated uptake is within tenfold on the two by all 3 methods. It's over 1 s⁻¹ on both by all 3 methods."}}, "run_times": {"about": "Measured hours of all the calculations that this pair draws on, most of which other records share. A card is a GPU.", "programs": ["dft", "dft", "PET-MAD-S 1.6.0", "dft-python", "simple-dftd3 1.7"], "r²SCAN+rVV10": {"core_hours": 801.76}, "rev-vdW-DF2": {"core_hours": 164.88}, "optB88-vdW": {"core_hours": 155.93}, "HSE06-D3(BJ)": {"core_hours": 0.94, "card_hours": 0.07}, "ωB97M-V": {"core_hours": 6.88, "card_hours": 0.12}, "searches, and other runs": {"core_hours": 279.38, "card_hours": 0.16}}}